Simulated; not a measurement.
{"formula": "KGeO(PO4)", "space_group": "Pna2_1", "property": "point defect", "of": {"defect": "N on O's site", "site": ["O", "4a", 0.109, 0.8115, 0.5323]}, "method": {"name": "HSE06 supercell at one k-point, with the atoms held where r²SCAN left them after a search in PBEsol, and corrected for its size, with a higher spin's energy counted from its closed shell's by a second code", "program": "VASP 6.6.1, with our DFT code for the band gap and the permittivities, our DFT code for the energy of a higher spin against its closed shell, and pydefect 0.10.1 for the correction", "known_error": "Only two deep acceptors' levels were checked, which were 0.06 and 0.13 eV deeper than measured. None of those checks against measurement had a state whose energy was counted from its closed shell's by a second code, as one is here."}, "notes": ["The remaining notes are on the crystal's structure and ground state.", "The gap in r²SCAN is typically 20 to 30% too narrow, by our tests."], "caution": "Some of these results are doubtful; see the notes after them.", "values": {"host_band_gap_eV": 5.64, "stable_charges": null, "transition_levels": [{"charges": "+1/0", "above_valence_band_eV": null, "below_conduction_band_eV": null}, {"charges": "0/-1", "above_valence_band_eV": 2.41, "below_conduction_band_eV": 3.23}]}, "structure": {"cell": {"a": 12.619, "b": 6.305, "c": 10.069}, "sites": [["K", "4a", 0.1087, 0.1889, 0], ["K", "4a", 0.1192, 0.779, 0.253], ["Ge", "4a", 0.1294, 0.498, 0.5641], ["Ge", "4a", 0.2489, 0.754, 0.8131], ["P", "4a", 0.0024, 0.6668, 0.8144], ["P", "4a", 0.1799, 0.0037, 0.5623], ["O", "4a", 0.0141, 0.4831, 0.4336], ["O", "4a", 0.0172, 0.5262, 0.6899], ["O", "4a", 0.0986, 0.812, 0.837], ["O", "4a", 0.0957, 0.1933, 0.2912], ["O", "4a", 0.1098, 0.1961, 0.5934], ["O", "4a", 0.109, 0.8115, 0.5323], ["O", "4a", 0.2235, 0.4668, 0.4302], ["O", "4a", 0.2298, 0.5465, 0.6881], ["O", "4a", 0.243, 0.46, 0.1773], ["O", "4a", 0.2456, 0.5413, 0.9432]], "relaxed_in": "r²SCAN", "starting_structure": "a measured one from the Crystallography Open Database"}, "ground_state": {"method": "r²SCAN", "program": "our DFT code", "energy_above_hull_meV_per_atom": 0, "magnetic_order": "none"}, "notes_on_the_results": {"notes": ["Charges from +1 to −1 were calculated, in a supercell of 128 atoms whose images lie 11.9 Å apart. There, at one mean-value k-point, away from Γ, VASP relaxed eleven defect structures with PBEsol, and then, with r²SCAN, the best at each charge that the defect held. A relaxation stops, often at its first step in the second functional, once it is predicted to gain under 4 meV more in the first or 8 meV in the second, and that gain is counted. One that runs out of steps may have up to 50 meV left. The size correction (after Kumagai and Oba) uses a static permittivity of 7.8 to 8.9 by axis. Of three sites it is on the one that is lowest at a charge of −1, by 0.17 and 0.72 eV in PBEsol. Its other charges were started only there, and on another site its levels may differ. Of the ten sites that O has, only three were calculated.", "VASP then ran HSE06 on three of the defect's structures and on the perfect cell, with the atoms held. Those are the states that were stable in r²SCAN or might become so, and the hybrid hasn't tested any other charge. The valence-band top is the perfect cell's highest level, moved by r²SCAN's step from its k-point to the true top, and the gap of 5.6 eV is HSE06's by our DFT code.", "The level (0/−1) lies 2.41 eV above the valence-band top and 3.23 eV below the conduction-band bottom.", "At a charge of −1, it has 1 P at 1.54 Å and 1 Ge at 1.87 Å, where O had 1 P at 1.54 Å and 1 Ge at 2.02 Å. At a charge of 0, with one unpaired electron and 77% of the atoms' spin on one N, it has 1 P at 1.63 Å and 1 Ge at 1.99 Å, where O had 1 P at 1.54 Å and 1 Ge at 2.02 Å. At a charge of +1, with two unpaired electrons and 67% of the atoms' spin on one N, it has 1 P at 1.68 Å and 1 Ge at 2.06 Å, where O had 1 P at 1.54 Å and 1 Ge at 2.02 Å.", "Where a closed shell's last filled and first empty orbitals lay close in energy and were at least partly localised, our DFT code relaxed it in r²SCAN both without spin and as a triplet. For the charge of +1, where they lay 0.04 eV apart, the triplet was then relaxed in VASP too, and there it lies 0.76 eV lower than the closed shell, and so takes its place. Our DFT code then ran HSE06 on both spins, each held at its own structure in r²SCAN. The higher spin's energy is VASP's for the closed shell plus our DFT code's difference, and its atoms' spins are our DFT code's, by Hirshfeld's partition. In HSE06 the triplet at +1 is 1.48 eV lower than the closed shell, and takes its place. No state with opposed spins and no net moment was sought.", "Each charge's spin was chosen at a k-point that splits degenerate levels, and in PBEsol unless another came close there or a triplet was run as above, so a higher one may be the true one. Only the nearest neighbours are listed, so longer bonds may be left out.", "In the study in r²SCAN, the last hole at a charge of +1 is bound hardly more deeply, if at all, than one that traps itself in the perfect crystal, which gains 1.18 eV with its self-interaction avoided. So it may belong or pass to the host, and that charge may not be stable. HSE06 often makes so wide a gap too narrow, by a few tenths of an eV or, in the widest, by over 2 eV, so levels may lie further from one edge or both than is given, and one just inside the true gap may be missed.", "With two or more holes, this defect may have a lower structure than the search found, since the atoms around it can then bond or move in more ways than were tried. So the values that this is likeliest to change aren't given, and the others are for the structures that were found."]}, "run_times": {"this_property": ["Our DFT code, r²SCAN single point (64 atoms, 12 k-points): 59 s on 4 vCPUs (Intel Xeon).", "Our DFT code, HSE06 single point (64 atoms, 12 k-points): 2.4 min on 32 vCPUs (AMD EPYC).", "Our DFT code, r²SCAN single point with band energies (64 atoms, 45 k-points, bands at 4 k-points): 45 s on 16 vCPUs (Intel Xeon).", "Our DFT code, r²SCAN DFPT Γ-point phonons, permittivity and Born charges with their ground state (64 atoms, 12 k-points, further k-points of its own for the field's response): 5.9 min on 16 vCPUs (Intel Xeon).", "pydefect, finite-size charge corrections, 15 runs: 2 to 4 s each on 4 vCPUs, summing to 39 s.", "Our DFT code, r²SCAN relaxation of a supercell's atoms, to compare its spins, 2 runs (128 atoms, 1 k-point): 3.0 min (4 steps) and 35 min (spin-polarised, 9 steps) on 4 vCPUs (Intel Xeon).", "Our DFT code, HSE06 single point of a supercell, to compare its spins, 2 runs (128 atoms, 1 k-point): 11 min and 13 min (spin-polarised) on 4 vCPUs (Intel Xeon).", "Its runs, timed or not, include those on the perfect crystal, and the semilocal search for the defect's structures."]}}